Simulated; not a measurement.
{"formula": "Sr3Al3N5", "space_group": "P-1", "property": "relaxed structure and formation energy", "method": {"name": "r²SCAN", "program": "dft", "known_error": "On compounds other than oxides and halides in our tests, it missed measured formation enthalpies by 0.06 eV per atom and volumes by 1.6% on average. Its competing phases and elements may have used one too. Put on one zero, their energies agreed within 0.13 meV per atom in nine of ten, but about one magnetic run in fifty ended in another state."}, "notes": ["A learned potential took the relaxation's first steps, and DFT finished it. No distortion of lower symmetry was looked for, except any that an order of spins or orbitals brings, so the crystal may be unstable against one.", "The hull is built from a list of measured and predicted phases of these elements, in the same method. Most of those were relaxed by a learned potential and then loosely by DFT, which in a few left the potential's cell as it was.", "A label such as Sr1 counts that element's sites, in the structure's order.", "The formation energy is relative to fcc Sr (ferromagnetic in r²SCAN, unlike the real metal; the moments lower that metal by about 8 meV per Sr atom), fcc Al and N₂ molecules.", "Our list of phases has no other structure of this formula, so none was compared.", "The relaxed crystal is itself among the listed phases, one from the Materials Project.", "The gap in r²SCAN is typically 20 to 30% too narrow, by our tests."], "structure": {"cell": {"a": 5.729, "b": 7.249, "c": 8.57, "alpha": 108.91, "beta": 102.72, "gamma": 96.12}, "sites": [["Sr", "2i", 0.1638, 0.1556, 0.2083], ["Sr", "2i", 0.1693, 0.3582, 0.8787], ["Sr", "2i", 0.3115, 0.9229, 0.6085], ["Al", "2i", 0.2006, 0.4615, 0.5758], ["Al", "2i", 0.3891, 0.6144, 0.2912], ["Al", "2i", 0.4104, 0.8178, 0.9735], ["N", "2i", 0.1236, 0.5516, 0.387], ["N", "2i", 0.2706, 0.0194, 0.9111], ["N", "2i", 0.2815, 0.7197, 0.1213], ["N", "2i", 0.3249, 0.225, 0.5317], ["N", "2i", 0.4487, 0.6081, 0.7818]], "relaxed_in": "r²SCAN", "before_relaxation": {"source": "a calculated one from the Materials Project", "space_group": "P-1", "cell": {"a": 5.731, "b": 7.252, "c": 8.574, "alpha": 108.89, "beta": 102.69, "gamma": 96.01}, "sites": [["Sr", "2i", 0.1634, 0.1555, 0.2083], ["Sr", "2i", 0.1695, 0.3584, 0.8785], ["Sr", "2i", 0.3117, 0.9226, 0.6082], ["Al", "2i", 0.2007, 0.4619, 0.5758], ["Al", "2i", 0.389, 0.6139, 0.2911], ["Al", "2i", 0.4107, 0.818, 0.9736], ["N", "2i", 0.1234, 0.5515, 0.3869], ["N", "2i", 0.2711, 0.0197, 0.9115], ["N", "2i", 0.2823, 0.7198, 0.1214], ["N", "2i", 0.3259, 0.2259, 0.532], ["N", "2i", 0.4482, 0.6086, 0.7815]]}}, "values": {"formation_energy_eV_per_atom": -1.291, "energy_above_hull_meV_per_atom": 0, "cohesive_energy_eV_per_atom": 4.94, "band_gap_eV": 2.7, "gap_is_direct": false, "least_direct_gap_eV": 2.9, "density_g_per_cm3": 4.26, "volume_Å3_per_atom": 14.65, "magnetic_order": "none", "dimensions_of_bonding": 3, "is_polar": false, "nearest_neighbours_Å": {"Al–N": 1.87, "Sr–N": 2.48}, "neighbours": {"Sr1": "6 N (5 at 2.49 to 2.84 and 1 at 3.18 Å) and 5 Al at 3.16 to 3.37 Å [2 more N at 3.78 to 3.83 Å]", "Sr2": "8 N at 2.58 to 3.25 Å and 2 Al at 2.96 and 3.06 Å [4 more Al at 3.20 to 3.29 Å]", "Sr3": "7 N (4 at 2.48 to 2.77 and 3 at 3.16 to 3.51 Å), 6 Al at 3.06 to 3.50 Å and 4 Sr at 3.27 to 3.55 Å [1 more N at 3.91 Å]", "Al1": "4 N at 1.88 to 1.95 Å and 2 Al at 2.57 and 2.59 Å [AlN₄ tetrahedron, angles 96 to 123°]", "Al2 and Al3": "4 N at 1.87 to 1.96 Å and 1 Al at 2.57 to 2.58 Å [AlN₄ tetrahedron, angles 93 to 118°]", "N1": "3 Al (1 at 1.92, 1 at 1.95 and 1 at 1.96 Å) and 3 Sr (1 at 2.68, 1 at 2.82 and 1 at 2.84 Å)", "N2": "2 Al at 1.91 and 1.92 Å (85° apart) and 4 Sr at 2.49 to 2.67 Å", "N3": "2 Al at 1.87 and 1.88 Å (138° apart) and 5 Sr (2 at 2.58 to 2.67 and 3 at 3.16 to 3.25 Å)", "N4": "2 Al at 1.88 and 1.92 Å (85° apart) and 5 Sr (3 at 2.48 to 2.77 and 2 at 3.17 to 3.51 Å)", "N5": "3 Al (1 at 1.90, 1 at 1.92 and 1 at 1.94 Å) and 4 Sr (2 at 2.62 to 2.73 and 2 at 3.15 to 3.18 Å)"}, "lowest_mixture_of_other_formulas": [{"formula": "Sr3Al2N4", "space_group": "Pnna", "share_of_atoms": 0.818, "formation_energy_eV_per_atom": -1.213, "structure_is_from": "the Materials Project"}, {"formula": "AlN", "space_group": "P6_3mc", "share_of_atoms": 0.182, "formation_energy_eV_per_atom": -1.631, "structure_is_from": "the Materials Project"}], "energy_above_that_mixture_meV_per_atom": -3}, "notes_on_the_results": {"notes": ["Through its 6 N, Sr1 shares a face with 1 Sr, edges with 4 Sr and 4 Al, and corners with 8 Sr (Sr–N–Sr 101 to 169°) and 6 Al. Through its 8 N, Sr2 shares faces with 2 Sr and 3 Al, edges with 4 Sr and 3 Al, and corners with 12 Sr and 4 Al. Through its 7 N, Sr3 shares faces with 2 Sr, edges with 4 Sr and 6 Al, and corners with 10 Sr and 4 Al. Through its 4 N, Al1 shares a face with 1 Sr, edges with 3 Sr and 2 Al, and corners with 6 Sr and 3 Al (Al–N–Al 118 to 158°). Through its 4 N, Al2 shares a face with 1 Sr, edges with 5 Sr and 1 Al, and corners with 4 Sr and 4 Al (Al–N–Al 118 to 158°). Through its 4 N, Al3 shares a face with 1 Sr, edges with 5 Sr and 1 Al, and corners with 4 Sr and 3 Al (Al–N–Al 126 to 146°).", "No moments survive from a start with parallel spins.", "The band gap is indirect, from a point near k = (0.12, 0.31, −0.5) to Γ. The least direct gap lies at Γ. Here k is in the reciprocal axes of the conventional cell."]}, "run_times": {"relaxation_and_ground_state": ["The learned potential PET-MAD, first guess at the structure, which DFT may not use (22 atoms): 11 s on 4 vCPUs (AMD EPYC).", "r²SCAN single point, 2 runs (22 atoms): 17 s (36 k-points, spin-polarised) and 63 s (140 k-points) on 4 vCPUs (AMD EPYC).", "r²SCAN relaxation (22 atoms, 36 k-points, 5 steps): 17 s on 4 vCPUs (AMD EPYC 9R45).", "r²SCAN single point with band energies, 3 runs (22 atoms, 36 k-points): from 15 s (bands at 44 k-points) to 31 s (bands at 30 k-points) on 4 vCPUs, summing to 70 s.", "Together these used 12 vCPU-minutes."]}}